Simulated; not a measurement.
{"material": "amorphous Hf₇₂Si₁₉Zr₉ oxynitride with 50% N", "nominal_atomic_percent": {"Hf": 27.69, "N": 30.77, "O": 30.77, "Si": 7.31, "Zr": 3.46}, "how_its_cells_were_made": "The learned potential PET-MAD-S 1.6 cooled 6 melts of about 101 atoms (starting temperature 4300 to 4500 K) at 94 to 290 K/ps, with its pressure corrected to DFT's, to 45% of their starting temperature, and then to 300 K in a few ps. VASP, in r²SCAN+rVV10 without spin, then relaxed each glass's atoms and volume at 0 K. Springs kept the hot anions from pairing. So fast a quench leaves more disorder than a real glass has, and the composition may really crystallise or unmix.", "cell": "Number 5 of 6. One cell's values scatter about the glass's.", "atoms_in_the_cell": {"Hf": 27, "N": 30, "O": 31, "Si": 8, "Zr": 3}, "structure": {"method": "A learned potential's quench, last relaxed in r²SCAN+rVV10 by our DFT code.", "cubic_cell_side_angstrom": 10.617, "positions_angstrom": {"Hf": [[0.23, 2.37, 0.78], [5.08, 6.64, 5.41], [7.83, 7.4, 0.33], [4.37, 10.24, 4.09], [5.39, 7.05, 2.26], [2.68, 7.31, 9.94], [4.33, 1.54, 7.18], [2.35, 7.79, 3.87], [0.24, 10.12, 4.46], [2.1, 2.03, 3.32], [7.91, 3.74, 1.55], [2.87, 5.21, 1.66], [7.67, 8.86, 5.25], [3.17, 5.47, 7.57], [2.88, 9.06, 7.0], [5.17, 1.99, 1.29], [0.38, 6.8, 6.32], [8.76, 0.27, 10.58], [8.01, 5.96, 4.13], [1.6, 10.11, 1.28], [5.9, 8.67, 8.24], [5.48, 5.1, 10.26], [0.14, 5.48, 9.61], [4.88, 3.63, 3.75], [10.49, 5.47, 2.16], [8.2, 0.89, 7.17], [6.55, 3.76, 6.43]], "N": [[1.26, 8.52, 5.45], [1.57, 5.96, 3.28], [9.06, 4.32, 3.3], [4.66, 0.15, 0.4], [6.74, 5.68, 1.32], [1.37, 6.4, 8.21], [4.34, 10.17, 8.19], [8.98, 1.87, 1.64], [6.35, 1.96, 7.8], [9.04, 6.95, 2.33], [8.3, 4.84, 6.03], [9.1, 6.59, 9.68], [7.0, 9.51, 9.77], [6.85, 4.44, 8.5], [6.53, 2.68, 2.8], [0.85, 3.09, 9.39], [6.5, 7.46, 4.07], [2.79, 6.23, 5.61], [9.46, 10.1, 6.03], [4.09, 6.55, 0.64], [3.9, 7.46, 8.12], [0.12, 0.34, 0.31], [1.29, 6.15, 0.55], [3.45, 4.45, 9.54], [0.54, 4.8, 5.58], [4.12, 3.64, 1.73], [6.37, 3.08, 0.02], [8.65, 2.14, 9.2], [2.54, 9.32, 10.24], [0.65, 8.79, 2.67]], "O": [[5.02, 5.13, 6.76], [4.09, 8.5, 5.34], [6.25, 8.58, 1.39], [2.09, 1.46, 1.4], [10.02, 2.19, 6.99], [1.13, 9.72, 7.75], [6.43, 6.88, 9.39], [6.7, 7.39, 6.73], [7.97, 1.98, 5.31], [3.49, 0.27, 5.86], [5.05, 2.58, 5.56], [3.2, 1.53, 9.28], [9.73, 7.89, 7.5], [9.28, 10.32, 8.57], [6.22, 4.86, 4.59], [6.89, 9.91, 6.85], [2.8, 3.67, 4.38], [9.02, 9.05, 0.93], [4.2, 5.85, 3.43], [9.14, 7.32, 5.11], [8.96, 9.64, 3.49], [1.14, 3.59, 2.2], [0.3, 1.6, 4.22], [3.88, 8.68, 2.8], [6.4, 10.35, 4.15], [2.92, 3.11, 7.4], [4.18, 1.51, 3.27], [9.62, 4.49, 8.2], [2.2, 10.55, 3.57], [6.98, 0.39, 1.37], [9.73, 4.28, 0.59]], "Si": [[7.06, 2.86, 9.1], [1.95, 5.05, 4.71], [3.62, 10.53, 9.7], [9.61, 8.53, 2.37], [2.55, 3.07, 9.03], [10.15, 9.47, 7.49], [6.1, 9.92, 0.51], [10.01, 2.92, 8.43]], "Zr": [[8.03, 6.05, 8.0], [9.65, 3.47, 5.21], [7.78, 1.16, 3.27]]}}, "density": {"method": "The volume that VASP's r²SCAN+rVV10 gave after the learned potential's quench.", "known_error": "It was 4% from the measured density (root mean square) in 45 oxide glasses and dense films.", "g_per_cm3": 8.65}, "thermal_conductivity": {"method": "Calculated by the harmonic theory of Allen and Feldman, in r²SCAN+rVV10 without spin, by our plane-wave PAW DFT code. That relaxed the cell's atoms again at its volume, to 0.003 eV/Å, and found its force constants by perturbation theory, at 500 eV and Γ. They were interpolated to 4×4×4 wavevectors, with the long-ranged forces of the Born charges. A mode's diffusivity sums its couplings to the others by the heat flux, and we gave that sum's delta function a Gaussian's standard deviation of 1.3 meV, which is four spacings of the lower half of the modes. The modes have Bose–Einstein statistics, and the structure is frozen at every temperature. Anharmonicity, the long free paths of sound waves, any electrons' heat and a film's interfaces are left out.", "known_error": "It usually reads low, and it failed its check on films. For about 55 bulk oxide glasses at room temperature, it gave a median 0.8 of the measured value, and 0.65 to 1.1 for eight in ten. About a quarter of those were measured as diffusivities, which we multiplied by our own heat capacities. For 19 oxide and nitride films the median was 0.8 too, but that range was 0.5 to 1.6, and it predicted the changes between one laboratory's films no better than assuming none. In–Zn and In–Ga–Zn oxides read 0.45 to 0.75, and no oxide of Hf or Zr could be checked. Other temperatures are nearly unchecked, and the cold values can be much lower still, as Si₃N₄'s was at 100 K.", "at_300_k_w_per_m_k": 0.787, "along_x_y_and_z_at_300_k_w_per_m_k": [0.815, 0.789, 0.756], "by_temperature_w_per_m_k": {"100 K": 0.366, "150 K": 0.513, "200 K": 0.632, "250 K": 0.721, "300 K": 0.787, "400 K": 0.872, "500 K": 0.921, "600 K": 0.95}}, "dielectric_response": {"method": "Perturbation theory in r²SCAN+rVV10 by our DFT code, on a shifted 2×2×2 mesh, with the ions' part from the harmonic modes at Γ. One soft mode can dominate that part in a cell.", "known_error": "These weren't themselves checked against measurements. In 356 oxide cells both constants were a median 2% above those of a method in VASP, whose static constant erred by about 25% against measured oxides. That one was 1.6 to 1.8 times too high for five of nine films with much La or Zr, and only 0.4 to 0.6 of the four highest measured constants, those of Nb₂O₅, SrTa₂O₆, LaLuO₃ and a bismuth borate.", "electronic_dielectric_constant": 5.6, "static_dielectric_constant": 22.7, "mean_born_charges_e": {"Hf": 4.87, "N": -3.14, "O": -2.57, "Si": 3.4, "Zr": 5.14}}, "notes_on_the_results": {"remarks": ["1 of the 6 melts showed Bragg peaks at first, and ended amorphous only when cooled again, faster."]}, "run_times": ["r²SCAN+rVV10 relaxation, perturbation theory with a field and Allen–Feldman sums in our DFT code (99 atoms): 803 s on 16 vCPUs (AMD EPYC)."]}